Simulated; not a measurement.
{"material": "amorphous Hf₀.₇Mg₀.₃O₁.₇ on monolayer WSe₂", "family": "amorphous insulators on monolayer channels", "design": {"channel": "WSe2", "host": "Hf", "guest": "Mg", "share": 0.3, "nitrogen": 0}, "what": "one periodic stack of amorphous Hf₀.₇Mg₀.₃O₁.₇ and monolayer WSe₂, with two interfaces", "formula": "Hf33Mg14W12H8O84Se24", "method": "A stack is periodic, with one perfect trigonal prismatic sheet of 12 formula units between the two faces of a film of the insulator. The film was melted and quenched alone by the learned potential PET-MAD, with every mass set to 25 u, and four hydrogens on each face, which extra anions balance (two H₂O in an oxide). Restraints kept it within 21 Å, the anions apart, and each hydrogen on an anion near its face. That potential, with D3's dispersion, laid the sheet on the film and set the stack's height. Then r²SCAN+rVV10 relaxed its atoms for up to about eight steps at Γ, and r²SCAN at one other k-point lined up the sheet and the film's middle by the potentials at their atoms. The insulator's edges are medians over 6 cells of the glass alone, which PET-MAD quenched and r²SCAN relaxed. They are from PBE0 with 1/ε∞ of exact exchange, in one snapshot of PET-MAD's zero-point and 300 K vibrations. The sheet is cut from the 2H crystal, as r²SCAN+rVV10 relaxes that. Its edges are the free sheet's in HSE06, each moved as spin–orbit coupling moves r²SCAN's. The code is our DFT code, but for the crystal, the spin–orbit shifts and the glass's ε∞, which are VASP's.", "check_against_measurements": {"summary": "This method failed its check, against 20 barriers for holes by photoemission on MoS₂ and WS₂ of one or more layers. A change of insulator was 1.31 eV off (root mean square), where 0.5 was allowed and predicting no change gives 1.28. The values were 1.0 eV off, and the worst, one each of TiO₂ and ZnO, 2.5 eV. Three changes of channel on silica were 0.95 eV off, against 0.57. Six conduction edges by internal photoemission were from 0.4 eV too low to 1.4 eV too high. These figures are from before hydrogen was tethered to the anions in the melt. The channel's gap, which the barrier for electrons subtracts, is unchecked, as are the density, the permittivity and the bonds.", "properties": {}}, "caveats": ["The barriers rest on the dipoles of the film's faces, which the potential and the assumed amount of hydrogen set, and the standard errors leave that out. The potential feels no long-range field, and nothing keeps a film unpolarised. So a stack's barriers are for the film's middle, between faces whose own can differ by 2 eV. An insulator that is grown on a sheet may meet it quite differently, and its screening of the sheet's gap isn't included.", "A stack has a gap if r²SCAN gives it over 0.3 eV at its one k-point. The others are averaged in, and the mean is unsound if they are the majority.", "By our own rule, a cell is partly crystallised if its cations' strongest Bragg peak is over half a perfect crystal's. Glassy ones have 0.15 to 0.4 of it, and some lie between.", "The hybrid's gaps of these glasses can miss those of real films by about 2 eV either way. Silica's is 9.9 eV against a measured 8.9 (Afanas'ev and Stesmans, 2000).", "The quick quench leaves defects in some films, such as molecules of water, or silicon with under four anions."], "this_stack": {"electron_barrier_ev": 1.892, "hole_barrier_ev": 2.432, "r2scan_gap_at_one_k_point_ev": 2.262}, "mean_of_all_stacks": {"electron_barrier_ev": 1.982, "hole_barrier_ev": 2.342, "percent_with_a_gap": 100.0}, "partly_crystallised": false, "strongest_bragg_peak_of_the_cations": 0.217, "closest_pair_across_without_hydrogen": {"atoms": "Se–Mg", "angstrom": 2.75}, "hydrogens_on_no_anion": 0, "oxygens_with_two_or_more_hydrogens": 0, "quench_ps": 14.1, "structure_from_learned_potential": {"lattice_angstrom": [[11.424, 0.0, 0.0], [-5.712, 9.894, 0.0], [0.0, 0.0, 24.587]], "sites_fractional": [["W", 0.1548, 0.6288, 0.0616], ["Se", 0.8208, 0.2947, 0.9952], ["Se", 0.8214, 0.2954, 0.13], ["W", 0.3217, 0.9621, 0.061], ["Se", 0.9872, 0.6282, 0.9945], ["Se", 0.988, 0.6295, 0.1293], ["W", 0.1523, 0.1258, 0.0599], ["Se", 0.8205, 0.7955, 0.9939], ["Se", 0.8213, 0.7955, 0.1294], ["W", 0.32, 0.463, 0.061], ["Se", 0.9859, 0.1284, 0.9933], ["Se", 0.9887, 0.1273, 0.1285], ["W", 0.4879, 0.797, 0.0613], ["Se", 0.1533, 0.4616, 0.9938], ["Se", 0.1546, 0.4622, 0.1291], ["W", 0.488, 0.2942, 0.0615], ["Se", 0.1544, 0.9606, 0.9927], ["Se", 0.155, 0.9621, 0.1284], ["W", 0.6541, 0.6297, 0.0618], ["Se", 0.3214, 0.2957, 0.9933], ["Se", 0.3177, 0.2922, 0.1265], ["W", 0.8203, 0.9617, 0.0617], ["Se", 0.4877, 0.6295, 0.9936], ["Se", 0.4866, 0.6302, 0.1282], ["W", 0.6544, 0.1279, 0.0624], ["Se", 0.3211, 0.795, 0.9933], ["Se", 0.321, 0.7961, 0.1291], ["W", 0.8205, 0.4617, 0.0624], ["Se", 0.4894, 0.129, 0.9937], ["Se", 0.4873, 0.1281, 0.1294], ["W", 0.9876, 0.7959, 0.0614], ["Se", 0.6541, 0.4625, 0.9947], ["Se", 0.6529, 0.4619, 0.1295], ["W", 0.9877, 0.2948, 0.062], ["Se", 0.6547, 0.9629, 0.9937], ["Se", 0.6541, 0.9615, 0.1301], ["O", 0.2656, 0.5762, 0.4756], ["Hf", 0.409, 0.0219, 0.573], ["Mg", 0.359, 0.1441, 0.7692], ["Mg", 0.8631, 0.8885, 0.6874], ["O", 0.7879, 0.7088, 0.5696], ["O", 0.199, 0.3195, 0.2919], ["Hf", 0.9817, 0.0358, 0.288], ["O", 0.2886, 0.5759, 0.7452], ["Hf", 0.0969, 0.5312, 0.4289], ["O", 0.7027, 0.1255, 0.7016], ["Hf", 0.7642, 0.712, 0.3162], ["Hf", 0.1517, 0.9428, 0.6509], ["O", 0.8874, 0.3946, 0.6755], ["O", 0.3684, 0.3357, 0.5576], ["O", 0.1937, 0.2882, 0.458], ["Mg", 0.9853, 0.9419, 0.4054], ["O", 0.5166, 0.9088, 0.5698], ["O", 0.0415, 0.8274, 0.5514], ["O", 0.8615, 0.4111, 0.5597], ["O", 0.6196, 0.3865, 0.6061], ["Hf", 0.579, 0.092, 0.7723], ["O", 0.5772, 0.6483, 0.2882], ["Hf", 0.3202, 0.4504, 0.5122], ["O", 0.2571, 0.7747, 0.5459], ["Hf", 0.6929, 0.3739, 0.8256], ["O", 0.7923, 0.8833, 0.2738], ["O", 0.9623, 0.7856, 0.6751], ["O", 0.1429, 0.0595, 0.2529], ["O", 0.7301, 0.5043, 0.4976], ["O", 0.7377, 0.7765, 0.7447], ["O", 0.3037, 0.9025, 0.6406], ["O", 0.4915, 0.8327, 0.4398], ["O", 0.2991, 0.4867, 0.8688], ["O", 0.5428, 0.2367, 0.7283], ["Mg", 0.8944, 0.0816, 0.6087], ["Mg", 0.6081, 0.8366, 0.2976], ["O", 0.3975, 0.4526, 0.3634], ["O", 0.6887, 0.0338, 0.8252], ["O", 0.5601, 0.113, 0.6282], ["O", 0.0324, 0.0397, 0.6505], ["Hf", 0.3336, 0.7773, 0.749], ["O", 0.4126, 0.733, 0.3177], ["Hf", 0.6934, 0.6386, 0.4507], ["O", 0.15, 0.9745, 0.4426], ["Hf", 0.3653, 0.5346, 0.2972], ["Hf", 0.6661, 0.3025, 0.6655], ["O", 0.4131, 0.1899, 0.2513], ["O", 0.9029, 0.064, 0.7386], ["Hf", 0.2054, 0.2882, 0.3738], ["Hf", 0.3547, 0.5332, 0.6742], ["O", 0.4677, 0.2875, 0.45], ["Hf", 0.409, 0.7601, 0.5141], ["O", 0.0139, 0.0707, 0.551], ["Hf", 0.1188, 0.1721, 0.7181], ["O", 0.3043, 0.1759, 0.3618], ["O", 0.246, 0.3198, 0.6676], ["O", 0.9438, 0.1805, 0.2546], ["O", 0.3526, 0.9841, 0.4917], ["O", 0.4637, 0.0514, 0.3833], ["Hf", 0.2752, 0.4219, 0.7941], ["O", 0.0011, 0.5804, 0.3706], ["O", 0.5766, 0.2026, 0.5262], ["O", 0.7887, 0.2986, 0.7816], ["Hf", 0.3787, 0.8473, 0.369], ["O", 0.9004, 0.7703, 0.4599], ["O", 0.4069, 0.7489, 0.6659], ["Hf", 0.5737, 0.9411, 0.6534], ["O", 0.9692, 0.8595, 0.334], ["O", 0.6406, 0.9775, 0.3514], ["Mg", 0.0516, 0.7434, 0.3256], ["O", 0.5513, 0.9013, 0.7403], ["O", 0.0197, 0.6172, 0.4889], ["O", 0.3302, 0.7394, 0.8287], ["Hf", 0.6762, 0.1729, 0.3693], ["O", 0.1881, 0.5222, 0.6331], ["O", 0.8039, 0.4318, 0.8907], ["Mg", 0.2845, 0.2524, 0.2379], ["O", 0.6868, 0.8013, 0.4965], ["O", 0.1417, 0.7055, 0.7199], ["Mg", 0.0366, 0.3581, 0.2983], ["O", 0.6551, 0.514, 0.8055], ["O", 0.2469, 0.8677, 0.3198], ["O", 0.8983, 0.0114, 0.458], ["O", 0.1871, 0.5303, 0.2644], ["O", 0.021, 0.6153, 0.6136], ["O", 0.8558, 0.1847, 0.5489], ["Mg", 0.2345, 0.7105, 0.6245], ["O", 0.7221, 0.1118, 0.4443], ["Hf", 0.0045, 0.2019, 0.4948], ["O", 0.9749, 0.2399, 0.6543], ["O", 0.5122, 0.5188, 0.483], ["O", 0.1309, 0.3405, 0.555], ["Mg", 0.6199, 0.7078, 0.5915], ["O", 0.7544, 0.5101, 0.7028], ["Hf", 0.1528, 0.8222, 0.4868], ["O", 0.2087, 0.0525, 0.7164], ["Hf", 0.8978, 0.8782, 0.524], ["O", 0.845, 0.3055, 0.3252], ["O", 0.4367, 0.4803, 0.7453], ["O", 0.613, 0.2974, 0.333], ["Hf", 0.8954, 0.6059, 0.5491], ["O", 0.6935, 0.5481, 0.3783], ["O", 0.8561, 0.6092, 0.2912], ["O", 0.5523, 0.6022, 0.658], ["O", 0.7519, 0.3405, 0.4211], ["Hf", 0.3507, 0.1025, 0.4296], ["O", 0.5341, 0.1936, 0.8324], ["Mg", 0.2829, 0.0476, 0.2976], ["Hf", 0.6936, 0.9252, 0.4303], ["O", 0.4285, 0.6265, 0.5603], ["Hf", 0.5451, 0.3641, 0.5299], ["O", 0.023, 0.1119, 0.3628], ["O", 0.0827, 0.3203, 0.7619], ["O", 0.9728, 0.3519, 0.4662], ["O", 0.7297, 0.9105, 0.6324], ["O", 0.3784, 0.9729, 0.7686], ["Mg", 0.7244, 0.9252, 0.7734], ["Hf", 0.9592, 0.6123, 0.6887], ["O", 0.1385, 0.4286, 0.3723], ["Hf", 0.8972, 0.2493, 0.7293], ["O", 0.7213, 0.7869, 0.3876], ["Mg", 0.5087, 0.3668, 0.3732], ["O", 0.2492, 0.234, 0.7857], ["O", 0.2274, 0.7535, 0.4224], ["Hf", 0.808, 0.459, 0.3469], ["O", 0.4033, 0.4503, 0.2306], ["Hf", 0.7689, 0.2748, 0.497], ["Hf", 0.0087, 0.3924, 0.6042], ["Mg", 0.2003, 0.2087, 0.5958], ["Hf", 0.636, 0.5815, 0.7322], ["O", 0.2694, 0.0778, 0.5915], ["H", 0.5022, 0.2423, 0.2669], ["H", 0.4964, 0.4974, 0.2197], ["H", 0.1974, 0.6181, 0.259], ["H", 0.8597, 0.154, 0.2365], ["H", 0.8598, 0.5158, 0.9091], ["H", 0.3461, 0.8128, 0.8524], ["H", 0.3135, 0.5782, 0.8705], ["H", 0.7417, 0.0931, 0.8541]]}, "structure_after_r2scan": {"lattice_angstrom": [[11.424, 0.0, 0.0], [-5.712, 9.894, 0.0], [0.0, 0.0, 24.587]], "sites_fractional": [["W", 0.1314, 0.5905, 0.0623], ["Se", 0.7975, 0.2585, 0.9945], ["Se", 0.7973, 0.2574, 0.1303], ["W", 0.2971, 0.9249, 0.0614], ["Se", 0.9647, 0.5921, 0.9959], ["Se", 0.9646, 0.5917, 0.1303], ["W", 0.129, 0.0891, 0.061], ["Se", 0.7974, 0.7576, 0.9939], ["Se", 0.7966, 0.7578, 0.1301], ["W", 0.2967, 0.4263, 0.0609], ["Se", 0.9631, 0.0913, 0.9936], ["Se", 0.9637, 0.0898, 0.1294], ["W", 0.4646, 0.7597, 0.0606], ["Se", 0.1295, 0.4244, 0.9933], ["Se", 0.1312, 0.424, 0.1302], ["W", 0.4648, 0.2577, 0.0618], ["Se", 0.13, 0.9236, 0.9933], ["Se", 0.1314, 0.925, 0.1299], ["W", 0.6302, 0.5913, 0.0617], ["Se", 0.2975, 0.2581, 0.9937], ["Se", 0.2953, 0.2573, 0.1274], ["W", 0.7968, 0.9242, 0.0616], ["Se", 0.4645, 0.5921, 0.9929], ["Se", 0.4636, 0.5946, 0.1279], ["W", 0.6305, 0.0912, 0.0619], ["Se", 0.2962, 0.7575, 0.9934], ["Se", 0.2984, 0.7589, 0.1295], ["W", 0.7963, 0.4243, 0.0626], ["Se", 0.4645, 0.0916, 0.9935], ["Se", 0.4637, 0.0907, 0.1297], ["W", 0.9644, 0.7591, 0.0624], ["Se", 0.6305, 0.4244, 0.9942], ["Se", 0.6295, 0.4246, 0.1303], ["W", 0.9644, 0.2581, 0.0621], ["Se", 0.6317, 0.9262, 0.9932], ["Se", 0.6303, 0.9243, 0.1296], ["O", 0.2689, 0.5834, 0.4758], ["Hf", 0.4176, 0.034, 0.5727], ["Mg", 0.369, 0.1613, 0.7719], ["Mg", 0.8729, 0.9016, 0.6874], ["O", 0.7919, 0.7172, 0.569], ["O", 0.2055, 0.3288, 0.292], ["Hf", 0.9859, 0.042, 0.2878], ["O", 0.2881, 0.5863, 0.7441], ["Hf", 0.1008, 0.5387, 0.4294], ["O", 0.71, 0.1349, 0.7013], ["Hf", 0.7693, 0.7189, 0.3158], ["Hf", 0.165, 0.9543, 0.6555], ["O", 0.8948, 0.4063, 0.6754], ["O", 0.3708, 0.3402, 0.5567], ["O", 0.1982, 0.2963, 0.4579], ["Mg", 0.9891, 0.9485, 0.4052], ["O", 0.5207, 0.9167, 0.5693], ["O", 0.0448, 0.835, 0.55], ["O", 0.8656, 0.4197, 0.56], ["O", 0.6243, 0.3965, 0.6044], ["Hf", 0.5834, 0.1041, 0.7704], ["O", 0.5823, 0.6557, 0.2877], ["Hf", 0.3244, 0.4583, 0.5127], ["O", 0.2611, 0.7844, 0.5466], ["Hf", 0.6998, 0.3838, 0.8265], ["O", 0.7973, 0.8906, 0.2735], ["O", 0.9707, 0.7984, 0.6751], ["O", 0.1473, 0.0657, 0.2529], ["O", 0.7351, 0.5138, 0.4969], ["O", 0.7446, 0.7887, 0.744], ["O", 0.3205, 0.9173, 0.6425], ["O", 0.4973, 0.8418, 0.4401], ["O", 0.3008, 0.504, 0.8692], ["O", 0.5473, 0.2457, 0.7251], ["Mg", 0.9025, 0.0934, 0.609], ["Mg", 0.6147, 0.8446, 0.2989], ["O", 0.4028, 0.4605, 0.3638], ["O", 0.696, 0.0492, 0.8234], ["O", 0.574, 0.1269, 0.6258], ["O", 0.0463, 0.0542, 0.6515], ["Hf", 0.3418, 0.7901, 0.7475], ["O", 0.4194, 0.7407, 0.3191], ["Hf", 0.6979, 0.6471, 0.4503], ["O", 0.1549, 0.9819, 0.4415], ["Hf", 0.3717, 0.5422, 0.2974], ["Hf", 0.6747, 0.3164, 0.6638], ["O", 0.4193, 0.1924, 0.2511], ["O", 0.9099, 0.0753, 0.7381], ["Hf", 0.2101, 0.2957, 0.3738], ["Hf", 0.362, 0.5457, 0.6742], ["O", 0.4727, 0.2945, 0.4491], ["Hf", 0.4104, 0.7677, 0.5137], ["O", 0.0196, 0.0793, 0.5514], ["Hf", 0.1276, 0.1865, 0.7191], ["O", 0.31, 0.1838, 0.3609], ["O", 0.2558, 0.3328, 0.6686], ["O", 0.9491, 0.1888, 0.2557], ["O", 0.357, 0.9938, 0.492], ["O", 0.4704, 0.0586, 0.3833], ["Hf", 0.2794, 0.4383, 0.7947], ["O", 0.0059, 0.5894, 0.3713], ["O", 0.5804, 0.2121, 0.5254], ["O", 0.7938, 0.313, 0.78], ["Hf", 0.3842, 0.8545, 0.3698], ["O", 0.9044, 0.7785, 0.4593], ["O", 0.4152, 0.758, 0.6654], ["Hf", 0.5808, 0.9528, 0.6521], ["O", 0.9736, 0.8661, 0.3336], ["O", 0.6511, 0.9884, 0.3518], ["Mg", 0.0563, 0.7503, 0.3251], ["O", 0.5565, 0.9128, 0.7393], ["O", 0.024, 0.6252, 0.4888], ["O", 0.3347, 0.7506, 0.8278], ["Hf", 0.6833, 0.1821, 0.3699], ["O", 0.194, 0.5329, 0.6327], ["O", 0.8068, 0.4287, 0.8925], ["Mg", 0.2913, 0.2575, 0.2395], ["O", 0.6916, 0.8093, 0.4961], ["O", 0.1526, 0.7254, 0.7155], ["Mg", 0.0444, 0.3684, 0.2978], ["O", 0.6736, 0.5288, 0.8033], ["O", 0.2517, 0.874, 0.3209], ["O", 0.9038, 0.0202, 0.4582], ["O", 0.1957, 0.5403, 0.2636], ["O", 0.0251, 0.6252, 0.6133], ["O", 0.8623, 0.1946, 0.5493], ["Mg", 0.2401, 0.7219, 0.6253], ["O", 0.7276, 0.1201, 0.4454], ["Hf", 0.01, 0.2104, 0.4949], ["O", 0.9838, 0.2516, 0.6546], ["O", 0.516, 0.5265, 0.4827], ["O", 0.1362, 0.3495, 0.5553], ["Mg", 0.625, 0.7174, 0.5905], ["O", 0.7593, 0.5236, 0.6982], ["Hf", 0.157, 0.8307, 0.4866], ["O", 0.2162, 0.0647, 0.7203], ["Hf", 0.9033, 0.8871, 0.5239], ["O", 0.8514, 0.3143, 0.3246], ["O", 0.4461, 0.5024, 0.7475], ["O", 0.6187, 0.3047, 0.3335], ["Hf", 0.8993, 0.6145, 0.5489], ["O", 0.699, 0.5565, 0.3779], ["O", 0.8609, 0.6158, 0.2904], ["O", 0.5583, 0.6117, 0.657], ["O", 0.7597, 0.3504, 0.4212], ["Hf", 0.3561, 0.11, 0.4287], ["O", 0.5353, 0.2066, 0.8298], ["Mg", 0.2869, 0.0526, 0.2977], ["Hf", 0.6993, 0.9338, 0.4303], ["O", 0.4321, 0.6347, 0.5599], ["Hf", 0.5494, 0.374, 0.5287], ["O", 0.0286, 0.1192, 0.3625], ["O", 0.0876, 0.3315, 0.7621], ["O", 0.9776, 0.3599, 0.4666], ["O", 0.7368, 0.922, 0.632], ["O", 0.3839, 0.9835, 0.7685], ["Mg", 0.7308, 0.9379, 0.7723], ["Hf", 0.9653, 0.6237, 0.6881], ["O", 0.1437, 0.437, 0.3724], ["Hf", 0.9032, 0.2604, 0.7289], ["O", 0.7267, 0.7961, 0.3869], ["Mg", 0.5137, 0.3743, 0.3727], ["O", 0.2602, 0.2535, 0.7861], ["O", 0.2341, 0.7614, 0.4234], ["Hf", 0.8136, 0.4666, 0.3463], ["O", 0.4128, 0.4526, 0.2324], ["Hf", 0.7737, 0.283, 0.4973], ["Hf", 0.015, 0.4028, 0.6041], ["Mg", 0.2051, 0.2147, 0.597], ["Hf", 0.6432, 0.5944, 0.7312], ["O", 0.2756, 0.0849, 0.5938], ["H", 0.5078, 0.2453, 0.2673], ["H", 0.5073, 0.5006, 0.2235], ["H", 0.2069, 0.6285, 0.2578], ["H", 0.8586, 0.1647, 0.2454], ["H", 0.8723, 0.5116, 0.9095], ["H", 0.3514, 0.8251, 0.8511], ["H", 0.3163, 0.5963, 0.8694], ["H", 0.7497, 0.1077, 0.8524]]}, "definitions": "The barrier for holes is the channel's valence edge less the insulator's, and that for electrons is the insulator's conduction edge less the channel's. By our own rule, the glass's valence edge passes over one filled level for every 20 anions, which in oxides usually puts it 0.2 to 0.7 eV under the highest, and with nitrogen can put it further. Its conduction edge passes over up to as many empty levels that are spread over fewer than ten atoms.", "run_times": ["r²SCAN and HSE06 on the channel in our DFT code, 2 runs (3 to 12 atoms): 24 to 45 s each on 16 vCPUs (AMD EPYC, Intel Xeon).", "melt, quench and vibrations of the glass with PET-MAD, 6 runs (108 atoms): 838 to 2,374 s each on 4 vCPUs (AMD EPYC, Intel Xeon).", "r²SCAN relaxation of the glass in our DFT code, 6 runs (108 atoms): 96 to 877 s each on 16 vCPUs (AMD EPYC).", "levels of the glass in our DFT code, once with HSE06 and twice with dielectric-dependent PBE0, 6 runs (108 atoms): 447 to 866 s each on 16 vCPUs (AMD EPYC).", "melt and quench of the film with PET-MAD, 16 runs (139 atoms): 1,595 to 2,445 s each on 4 vCPUs (AMD EPYC).", "relaxation of the sheet on the film with PET-MAD and D3, 16 runs (175 atoms): 423 to 785 s each on 4 vCPUs (AMD EPYC).", "r²SCAN+rVV10 relaxation of the stack in our DFT code, 16 runs (175 atoms): 116 to 274 s each on 16 vCPUs (AMD EPYC, Intel Xeon)."]}